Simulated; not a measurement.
{"formula": "CaTiTeO6", "space_group": "P312", "property": "point defect", "of": {"defect": "Cr on Ti's site"}, "method": {"name": "r²SCAN supercell at one k-point, searched from several starting structures in PBEsol, corrected for its size, and set against HSE06's band edges", "program": "VASP 6.6.1, with our DFT code for the band edges and the permittivity, and pydefect 0.10.1 for the correction", "known_error": "Twenty-nine levels of Ti to Cu, nearly all in tetrahedral semiconductors, were 0.2 eV from measured ones on average, but both in gaps of over 3.5 eV were 0.8 too high; formation energies were 0.5 eV off for Schottky and Frenkel pairs, nearly all in halides, and a like calculation of neutral oxygen vacancies was 0.8 eV off."}, "notes": ["Charges from +2 to −2 were calculated, in a supercell of 72 atoms whose images lie 10.0 Å apart. There, at one mean-value k-point, away from Γ, VASP relaxed 25 defect structures with PBEsol, and then, with r²SCAN, the best at each charge that the defect held. A relaxation stops, often at its first step in the second functional, once it is predicted to gain under 4 meV more in the first or 8 meV in the second, and that gain is counted. One that runs out of steps may have up to 50 meV left. The size correction (after Kumagai and Oba) uses a static permittivity of 9.3 to 15.8 by axis.", "The remaining notes are on the crystal's structure and ground state.", "In a wide-gap oxide of Ti, V, Nb, Ta, Mo or W, the gap in r²SCAN is typically 0 to 15% below the measured edge of absorption, by our tests."], "caution": "Some of these results are doubtful; see the notes after them.", "values": {"host_band_gap_eV": 4.29, "stable_charges": [2, 1, 0, -1], "transition_levels": [{"charges": "+2/+1", "above_valence_band_eV": 0.69, "below_conduction_band_eV": 3.6}, {"charges": "+1/0", "above_valence_band_eV": 1.55, "below_conduction_band_eV": 2.74}, {"charges": "0/-1", "above_valence_band_eV": 2.73, "below_conduction_band_eV": 1.57}], "formation_energy_with_fermi_level_at_valence_band_top_eV": {"+2": -2.16, "+1": -1.47, "0": 0.08, "-1": 2.8}, "formation_energy_with_fermi_level_in_mid_gap_eV": 0.08, "growth_for_these_energies": {"favours_the_defect": "most", "chemical_potentials_from_elements_at_0_K_eV": {"Cr": -4.58, "Ti": -8.0}, "in_equilibrium_with": ["O₂ gas at 1000 K and 1 bar", "solid CaCrO₄ from the Materials Project", "solid Ca₄Te₅O₁₄ from the Materials Project", "solid Cr₂TeO₆"]}, "unpaired_electrons": {"+2": 0, "+1": 1, "0": 2, "-1": 3}, "capture_of_a_carrier": {"charge_before": -1, "captures": "hole", "zero_phonon_line_eV": 2.73, "relaxation_energy_eV": 1.01, "mean_phonon_energy_meV": 66, "huang_rhys_factor": 15.3, "classical_barrier_to_nonradiative_capture_eV": 0.72, "emission_peak_if_radiative_eV": 1.71, "emission_width_at_300_K_eV": 0.66}}, "structure": {"cell": {"a": 5.16, "c": 5.007}, "sites": [["Ca", "1a", 0, 0, 0], ["Ti", "1d", "1/3", "2/3", 0.5], ["Te", "1f", "2/3", "1/3", 0.5], ["O", "6l", 0.3758, 0.0061, 0.7131]], "relaxed_in": "r²SCAN", "starting_structure": "a calculated one, made by putting other elements into a structure from the Materials Project or the Crystallography Open Database and relaxing it with the learned potential PET-OMat"}, "ground_state": {"method": "r²SCAN", "program": "our DFT code", "energy_above_hull_meV_per_atom": 0, "magnetic_order": "none"}, "notes_on_the_results": {"notes": ["Aligned by the mean electrostatic potential, HSE06's valence-band top lies 0.78 eV below r²SCAN's, and its conduction-band bottom 0.46 eV above r²SCAN's, whose gap is 3.06 eV with the supercell's settings. These values leave out spin–orbit coupling, which hardly changes the ground state's gap. Unless it is said below, a deep level stays put while those edges move, so its depth changes by that edge's shift.", "At a charge of +2, it has 6 O at 1.82 to 1.85 Å, where Ti had 6 O at 1.97 Å. At a charge of +1, with one unpaired electron and 84% of the atoms' spin on one Cr, it has 6 O at 1.86 to 1.89 Å, where Ti had 6 O at 1.97 Å. At a charge of 0, with two unpaired electrons and 89% of the atoms' spin on one Cr, it has 6 O at 1.84 to 1.99 Å, where Ti had 6 O at 1.97 Å. At a charge of −1, with three unpaired electrons and 96% of the atoms' spin on one Cr, it has 6 O at 1.98 Å, where Ti had 6 O at 1.97 Å.", "At a charge of −1 the defect can capture a hole from the valence-band top, which frees 2.73 eV. The atoms then move, by 1.5 amu^½ Å in mass-weighted distance, and give 1.01 eV to phonons, so the emission peaks at 1.71 eV. Of that relaxation, 0.39 eV is the correction for the cell's size, mostly for the ions' polarisation beyond it. The motion and its forces are only those within the cell. By the forces that set off that motion, the phonons' mean energy is 66 meV, and so the Huang–Rhys factor is 15. That makes the band 0.61 eV wide at half its height in the cold, and 0.66 eV at 300 K. The two states' parabolas cross 0.72 eV up, which is the classical barrier to capture without light. Any error in HSE06's gap passes into these energies. Stiff modes rule the phonons' mean energy, so the Huang–Rhys factor is a lower bound. This isn't the light of a transition within Cr's own d or f shells, which wasn't calculated. The hole is taken from its band's edge, though by this method it first traps itself in this crystal, by 0.71 eV, which would lower the zero-phonon line by as much. In our tests in GaN, this method's emission peaks were 0.15 to 0.9 eV too low.", "At a charge of 0 at least one starting structure didn't settle, or rearranged the whole cell, and is left out. Where Cr has a partly filled d or f shell, its levels are less sure, since r²SCAN misplaces such a shell.", "With the Fermi level at the valence-band top, the formation energy is 9.72 eV at a charge of −2. By these runs that charge is never stable, and in a larger cell the defect may not keep it.", "O₂ is taken as no richer than at 1000 K and 1 bar, and all else is at 0 K. With the Fermi level less than 1.47 eV above the valence-band top, or less than 1.49 eV below the conduction-band bottom, its energy is below zero, so it would form until it had pushed the Fermi level back.", "The level (+2/+1) lies inside r²SCAN's own valence band, and would leave the gap if it moved with that edge to HSE06's. By this method, the last hole at a charge of +2 is bound hardly more deeply, if at all, than one that traps itself in the perfect crystal, which gains 0.71 eV with its self-interaction avoided. So it may belong or pass to the host, and that charge may not be stable. Only the nearest neighbours are listed, so longer bonds may be left out. In such a compound of Ti, HSE06's gap may be too wide as well as too narrow, and the levels' depths err with it. The edges' error also passes into the formation energies of charged states, and of those with a shallow or localised carrier."]}, "run_times": {"this_property": ["Our DFT code, r²SCAN single point (9 atoms, 96 k-points): 6 s on 4 vCPUs (AMD EPYC).", "Our DFT code, HSE06 single point with band energies (9 atoms, 4×4×4 k-mesh, bands at 2 k-points): 20 s on 16 vCPUs (AMD EPYC).", "Our DFT code, r²SCAN single point with band energies (9 atoms, 6×6×6 k-mesh, bands at 4 k-points): 8 s on 4 vCPUs (AMD EPYC).", "Our DFT code, r²SCAN DFPT Γ-point phonons, permittivity and Born charges with their ground state (9 atoms, 96 k-points, further k-points of its own for the field's response): 18 s on 16 vCPUs (AMD EPYC).", "pydefect, finite-size charge corrections, 24 runs: 2 to 4 s each on 4 vCPUs (Intel Xeon), summing to 55 s.", "Its runs, timed or not, include those on the perfect crystal, and any on an element, but not those behind its hull of competing phases."]}}